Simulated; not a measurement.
{"formula": "Na4Y3BiS8", "space_group": "R-3m", "property": "refractive index and optical absorption", "method": {"name": "r²SCAN by independent particles, moved to HSE06's gap, without excitons, local fields, phonons or spin–orbit coupling", "program": "dft", "known_error": "In our tests on 54 crystals with direct gaps over 1.2 eV, it missed the refractive index measured below the gap by 3% on average, while Abbe numbers were about a quarter too high, and absorption near the edge was often only half the measured."}, "notes": ["If p, d or f levels of Bi form a band edge, spin–orbit coupling mixes them, which can brighten a weak or forbidden transition, though not one that parity forbids, and can shrink the spread between polarisations.", "The onsets share the error of HSE06's gap. In our tests on 56 compounds of Tl, Pb or Bi, HSE06 without spin–orbit coupling missed the measured gap by 0.5 eV on average, and was usually too wide.", "Coordinates of k are in the reciprocal axes of the conventional cell.", "The remaining notes are on the crystal's structure and ground state.", "Without spin–orbit coupling, the gap in r²SCAN of a compound of Pb, Bi or Po can be far wider than the real one, as it is in PbTe and Bi₂Te₃.", "With spin–orbit coupling a gap in r²SCAN is usually too narrow, so it needn't be nearer the real one than the gap without."], "caution": "Some of these results are doubtful; see the notes after them.", "values": {"refractive_index_at_long_wavelengths": 2.35, "electronic_permittivity": 5.51, "refractive_index_at_589_nm": 2.48, "refractive_index_at_589_nm_by_polarisation": {"across c": 2.54, "along c": 2.36}, "birefringence_at_long_wavelengths": 0.144, "birefringence_at_589_nm": 0.183, "abbe_number": 13, "onset_of_direct_absorption_at_1_per_μm_eV": 3.65, "onset_above_band_gap_eV": 0.49, "onset_of_direct_absorption_at_10_per_μm_eV": 3.95, "direct_absorption_at_589_nm_per_μm": 0, "efficiency_of_an_ideal_solar_cell_0.5_μm_thick_by_direct_absorption_percent": 0.7}, "structure": {"cell": {"a": 7.999, "c": 19.911}, "sites": [["Na", "3a", 0, 0, 0], ["Na", "9e", 0.5, 0, 0], ["Y", "9d", 0.5, 0, 0.5], ["Bi", "3b", 0, 0, 0.5], ["S", "6c", 0, 0, 0.2424], ["S", "18h", 0.1636, 0.8364, 0.0896]], "relaxed_in": "r²SCAN", "starting_structure": "a calculated one from the Alexandria database"}, "ground_state": {"method": "r²SCAN", "program": "dft", "energy_above_hull_meV_per_atom": 1, "magnetic_order": "none"}, "notes_on_the_results": {"notes": ["Every transition is moved up by 0.49 eV, which makes the least direct gap 3.55 eV, as in HSE06. The band gap in HSE06 is 3.16 eV, and without phonons nothing is absorbed between the two. The calculated cell is nearly 4 copies of a smaller one, whose bands it folds together, so the least direct gap here may be an indirect gap of that smaller cell.", "The transition across r²SCAN's least direct gap, at the zone-boundary point k = (0, 0.5, 1) in this cell's folded zone, is weak: its Kane energy 2|p|²/m is 0.02 eV, as a mean over polarisations. The first transition at that point whose mean Kane energy is 1 eV or more lies 0.62 eV higher.", "Some polarisation reaches 1 per μm at 3.62 eV, and at 3.84 eV all of them do, a spread of 0.22 eV. By axis, it is first reached at 3.62 eV across c and 3.84 eV along c.", "Up to 11 eV, the mean ε₂, smoothed by 0.1 eV, has peaks of 11 at 4.8 eV and 7.7 at 7.1 eV.", "Sunlight (AM1.5G) offers 1.2 mA/cm² above the band gap of 3.16 eV, of which a film 500 nm thick on a mirror, with no reflection at its front, absorbs 0.3 by direct transitions. With only the radiative loss of a perfect absorber with that gap, a film's efficiency would be 0.7%.", "Spin–orbit coupling, which is left out, narrows the band gap by 0.35 eV, and may move the onsets by as much. A solar cell's efficiency could be far from this one."]}, "run_times": {"this_property": ["HSE06 single point with band energies (16 atoms, 3×3×3 k-mesh, bands at 3 k-points): 17 s on 16 vCPUs (AMD EPYC).", "r²SCAN single point with independent-particle optics (16 atoms, 4×4×4 k-mesh, 150 bands, k·p interpolation between the k-points): 77 s on 4 vCPUs (Intel Xeon).", "r²SCAN single point with independent-particle optics (16 atoms, 4×4×4 k-mesh, 1 k-point for the optics, 46 empty bands): 34 s on 4 vCPUs (Intel Xeon).", "Together these used 12 vCPU-minutes."]}}